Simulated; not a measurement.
{"formula": "MnS5F", "space_group": "P1", "property": "magnetic ground state among collinear orders", "method": {"name": "r²SCAN+rVV10", "program": "dft", "known_error": "On metals of V to Ni other than oxides and halides in our tests, it told rightly whether a magnet has a net moment or is an antiferromagnet in 82 of 96, made strong magnets' net moments 14% too large on average, and gave moments to 13 of 22 that have no magnetic order. Its competing phases and elements may have used one too. Put on one zero, their energies agreed within 0.13 meV per atom in nine of ten, but about one magnetic run in fifty ended in another state."}, "notes": ["The moments are spins alone, and a site's is that within a sphere whose radius is about 0.4 of its atom's shortest bond.", "A label such as S1 counts that element's sites, in the structure's order.", "r²SCAN+rVV10 can give a metal moments that are too large, or that the real one lacks, and can choose the wrong order."], "caution": "Some of these results are doubtful; see the notes after them.", "structure": {"cell": {"a": 4.156, "b": 4.78, "c": 8.074, "alpha": 102.12, "beta": 99.29, "gamma": 108.88}, "sites": [["Mn", "1a", 0, 0, 0], ["S", "1a", 0.0452, 0.269, 0.7762], ["S", "1a", 0.2343, 0.7375, 0.4661], ["S", "1a", 0.4198, 0.4878, 0.2956], ["S", "1a", 0.733, 0.5112, 0.7752], ["S", "1a", 0.8823, 0.8275, 0.2986], ["F", "1a", 0.5202, 0.0222, 0.0397]], "relaxed_in": "r²SCAN+rVV10", "starting_structure": "a calculated one from the Alexandria database"}, "values": {"magnetic_order": "antiferromagnetic", "kind_of_order_is_decided_in_this_method": true, "net_moment_μB_per_formula_unit": 0.0, "site_moments_μB": {"Mn": [3.97, -3.97], "S1": [0.04, -0.04], "S4": [0.04, -0.04]}, "list_of_orders": [{"order": "the ground state's order (spins opposed in all of the Mn–Mn pairs at 4.16 Å, none at 4.76 Å and half at 8.07 Å)", "energy_meV_per_magnetic_atom": -19.7}, {"order": "spins opposed in none of the Mn–Mn pairs at 4.16 Å, none at 4.76 Å and all at 8.07 Å", "energy_meV_per_magnetic_atom": -0.7}, {"order": "parallel spins", "energy_meV_per_magnetic_atom": 0}, {"order": "spins opposed in all of the Mn–Mn pairs at 4.16 Å, all at 4.76 Å and none at 8.07 Å", "energy_meV_per_magnetic_atom": 2.1}]}, "ground_state": {"method": "r²SCAN+rVV10", "program": "dft", "energy_above_hull_meV_per_atom": 227}, "notes_on_the_results": {"notes": ["By their coarse meshes of k-points, the list's energies can be several meV off.", "The crystal's relaxation moved far from the starting structure.", "The crystal's structure is within 0.1 Å of space group C2.", "Spins are opposed in all of the Mn–Mn pairs at 4.16 Å and in none at 4.78 Å. The spins form alternating (100) layers, 3.8 Å apart. The pairs that F bridges at over 140° are Mn–F–Mn at 4.16 Å (163°), all opposed.", "This is the lowest state found from ten collinear starts. The list's distances and energies, per Mn, are from rougher runs with fewer k-points, on the structure relaxed from parallel spins. With the two compared states relaxed and with the full k-points, this state lies 22 meV per Mn below parallel spins. The list leaves out further states, from +4.0 up.", "The ground state's bands, in r²SCAN+rVV10, touch or overlap only slightly, and that functional can close a real gap."]}}